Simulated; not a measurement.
{"title": "Infrared bands before and after a step. Cl* + H* → HCl(g), at an adatom and the nearest rest atom (Si–Cl and Ge–H) on Si(111)-2×2 with adatoms", "sort": "recombinative desorption", "process": "epitaxy on Si from the vapour, or its doping, pretreatment or contamination", "equation": "Cl* + H* → HCl(g)", "surface": "Si(111)-2×2 with adatoms: one adatom over a second-layer atom (the T4 site) and one rest atom in each 2×2 unit, as a model of the clean face's larger reconstruction. It is clean but for the reacting site. The site is an adatom and the nearest rest atom (Si and Ge), of which the first bears Cl and the second H. In the equation, * marks a group on the surface.", "series": [{"series": "recombinative desorption, as the face changes (reaction: Cl* + H* → HCl(g); crystal: Si; cover of the other sites: none; site's atoms: Si and Ge)", "what_changes": "the face", "here": "(111)-2×2 with adatoms, at an adatom and the nearest rest atom (Si–Cl and Ge–H)"}, {"series": "recombinative desorption, as the reaction changes (crystal: Si; face: (111)-2×2 with adatoms; cover of the other sites: none; site: an adatom and the nearest rest atom; site's atoms: Si and Ge)", "what_changes": "the reaction", "here": "Cl* + H* → HCl(g), at an adatom and the nearest rest atom (Si–Cl and Ge–H)"}, {"series": "recombinative desorption, as the site's atoms change (reaction: Cl* + H* → HCl(g); crystal: Si; face: (111)-2×2 with adatoms; cover of the other sites: none; site: an adatom and the nearest rest atom)", "what_changes": "the site's atoms", "here": "at an adatom and the nearest rest atom (Si–Cl and Ge–H)"}], "method": {"structures": "The slab has 8 atomic layers, and was built at the bulk's r²SCAN+rVV10 lattice constants. Its lowest two layers are held, as is the underside's ending of H. The top's reconstruction and cover were chosen, and weren't tested against others. A learned potential (or in a few steps a rule) proposed the step's product, and r²SCAN+rVV10 in our DFT code relaxed it and the surface before the step. Lower forms may exist. The periodic cell is 13.31 by 13.31 Å at 60°, with about 10 Å of vacuum along z. For this record each method relaxed all but the 36 held atoms again, in that same cell, by our quasi-Newton optimiser on VASP's forces, to 0.015 eV/Å unless a doubt says otherwise.", "dft": "Plane-wave PAW DFT in VASP 6.6.1, with a cutoff of 520 eV, a 2×2 mesh of k-points shifted from Γ by 0.5 and 0.5 of a step, Gaussian smearing of 0.02 eV, a dipole correction, and no spin unless a note says so. A value is r²SCAN+rVV10's unless it names another method.", "vibrations": "Each method's force constants are from central differences of its forces, at ±0.03 Å, or ±0.015 Å for an H on C, N, O, F or another H. Only the atoms whose positions are listed move: the added and the reacting groups, some other groups whose bond to H the step stretches, shortens or turns, and some of the atoms that hold them. The others are held in place, and atoms that a translation of the slab relates share their constants.", "bands": "A band gathers nearby modes with one assignment, and gives their summed intensity and their mean wavenumber, weighted by the intensities of r²SCAN+rVV10's modes. Another method's modes, and those with every moving H replaced by D, are matched by overlap, and left out where that is poor. Modes under 300 cm⁻¹ aren't given, nor the slab's own, nor most that are dark because like groups move out of phase. A band's coupling is the kinetic energy that the held neighbours would have as free masses, as a share of its own. It's stated from 4%, where the band is less sure, and the band is left out from 8%, or from 30% for a ligand's own motion. Some that are given still lie among the slab's own phonons, and would mix with them.", "assignments": "Our code makes the assignments, by each bond's share of the potential energy and the bends' kinetic energies. Shares are rough for bends, and for bonds in a ring or a bridge, so a name with a share under half is unsure too. “On” lists a group's bonded neighbours, and a dash says nothing of a bond's order. A force constant is the Cartesian one between the bond's two atoms, along the bond, and not a valence one.", "intensities": "An intensity is the usual double-harmonic one, per mole of cells, for only the named directions of the field. The normal one is from the slope of the whole cell's dipole, so it includes the slab's screening, and is that for a field in the vacuum. That slope is found from the forces in fields of ±0.1 V/Å. The in-plane one sums both directions, from PBEsol's Born charges by perturbation theory, with no dipole correction. These are rough on so few k-points, and what their sum misses zero by is taken off the slab's own heavy atoms. ", "anharmonicity": "“With anharmonicity” is an estimate for stretches of H, which takes each bond as a Morse oscillator whose exponent is from DFT's forces at ±0.06 Å, with one exponent for all of a carbon's H. It's rough for hydrogen-bonded groups."}, "known_errors": ["Against 31 measured bands of groups on semiconductors, r²SCAN+rVV10's wavenumbers (with anharmonicity for stretches of H, and otherwise harmonic) are a median 0.6% off, or 12 cm⁻¹, with 12 too high. 30 are within 6%, and the worst is 7% off. Of 23 differences of 20 cm⁻¹ or more between like bands, 23 have the right sign, and their median error is 30%. That passed our marks, which were a median of 2.5%, nine in ten within 6%, four signs in five, and differences to 50%.", "Intensities weren't checked on surfaces. In 21 measured bands of 8 small gases, r²SCAN+rVV10's are a median 18% off, and lie between 0.7 and 1.6 times the measured ones, which are themselves unsure by 10 to 20%.", "On 10 structures, letting one more shell of atoms move moved the bands above 1200 cm⁻¹ by a median of under 0.1% (at most 0.9%), and moved or split the lower ones by a median 0.7% (at most 7.4%). The former's intensities of over 10 km/mol changed by a median of under 1% (at most 87%).", "On 10 structures, a cutoff of 800 eV with finer grids (or on a metal a finer k-mesh and semicore shells) moved the bands above 1200 cm⁻¹ by a median 0.4% (at most 0.9%), and moved or split the lower ones by a median 0.2% (at most 2.1%). The former's intensities of over 10 km/mol changed by a median 3% (at most 25%).", "Wavenumbers are unscaled, and are for this one structure at rest, with its periodic images moving in phase. Overtones, Fermi resonances, line widths, temperature, other conformers and sites, and coupling to groups that are held are all left out."], "before_the_step": {"moving_atoms": "GeSiHCl", "modes_given": "4 of 12", "bands": [{"assignment": "Ge–H stretch of GeH on three Si", "at": "Ge3", "modes": 1, "harmonic_per_cm": {"r²SCAN+rVV10": 2072, "rev-vdW-DF2": 1984, "PBEsol": 2015}, "with_anharmonicity_per_cm": 1994, "harmonic_with_D_per_cm": 1475, "normal_intensity_km_per_mol": {"r²SCAN+rVV10": 11, "rev-vdW-DF2": 11, "PBEsol": 8.6}, "in_plane_intensity_km_per_mol": {"PBEsol": 0.1}, "bond_Å": {"r²SCAN+rVV10": 1.539, "rev-vdW-DF2": 1.554, "PBEsol": 1.547}, "force_constant_eV_per_Å2": 15.0}, {"assignment": "bend of GeH on three Si", "at": "Ge3", "modes": 2, "harmonic_per_cm": {"r²SCAN+rVV10": 580, "rev-vdW-DF2": 553, "PBEsol": 551}, "range_per_cm": [575, 584], "harmonic_with_D_per_cm": 413, "normal_intensity_km_per_mol": {"r²SCAN+rVV10": 0.0, "rev-vdW-DF2": 0.0, "PBEsol": 0.0}, "in_plane_intensity_km_per_mol": {"PBEsol": 570}}, {"assignment": "Si–Cl stretch of Cl on Si", "at": "Cl113", "mixed_with": "motion of the slab's own bonds (18%)", "modes": 1, "harmonic_per_cm": {"r²SCAN+rVV10": 543, "rev-vdW-DF2": 519, "PBEsol": 534}, "harmonic_with_D_per_cm": 543, "normal_intensity_km_per_mol": {"r²SCAN+rVV10": 84, "rev-vdW-DF2": 79, "PBEsol": 80}, "in_plane_intensity_km_per_mol": {"PBEsol": 0.5}, "bond_Å": {"r²SCAN+rVV10": 2.071, "rev-vdW-DF2": 2.092, "PBEsol": 2.078}, "force_constant_eV_per_Å2": 13.7}], "agreement": "rev-vdW-DF2's wavenumbers lie a mean 4.4% below r²SCAN+rVV10's, and it agrees on the order of 1 of 1 pair of bands 20 to 200 cm⁻¹ apart. PBEsol's wavenumbers lie a mean 3.1% below r²SCAN+rVV10's, and it agrees on the order of 1 of 1 pair of bands 20 to 200 cm⁻¹ apart.", "positions_Å": "Ge3 5.55 1.92 16.54; Si110 9.99 1.92 17.79; H112 5.53 1.93 18.08; Cl113 9.97 1.93 19.86"}, "difference_spectrum": {"about": "r²SCAN+rVV10's harmonic spectrum of the moving groups alone, after the step less before, for a field along the normal, with Gaussian lines 20 cm⁻¹ wide at half height. These are its largest peaks above 950 cm⁻¹ that come from the bands given, each as the km/mol of one line of the same height. A band that only shifts makes a loss beside a gain, though one of the two can be too low or too weak to be listed. Gases aren't included. Nor are any groups that were held, whose intensities can change by as much or more, as an adsorbate screens or turns them.", "peaks": [{"per_cm": 2072, "loss": 11, "mostly": "Ge–H stretch of GeH on three Si"}]}, "notes": ["No bands were calculated after the step, where the reacting site has only bare atoms."], "run_times": ["r²SCAN+rVV10 relaxation in VASP, after a rough warm-up in PBEsol (113 atoms): 1,230 s on 32 vCPUs (AMD EPYC).", "r²SCAN+rVV10 force constants and dipole derivatives by finite differences in VASP, after a rough warm-up in PBEsol (113 atoms): 9,559 s on 32 vCPUs (AMD EPYC).", "r²SCAN+rVV10 forces in two fields along the normal in VASP, after a rough warm-up in PBEsol (113 atoms): 1,251 s on 32 vCPUs (AMD EPYC).", "rev-vdW-DF2 relaxation in VASP, after a rough warm-up in PBEsol (113 atoms): 1,727 s on 16 vCPUs (Intel Xeon).", "rev-vdW-DF2 force constants and dipole derivatives by finite differences in VASP, after a rough warm-up in PBEsol (113 atoms): 8,061 s on 16 vCPUs (AMD EPYC).", "rev-vdW-DF2 forces in two fields along the normal in VASP, after a rough warm-up in PBEsol (113 atoms): 1,204 s on 16 vCPUs (AMD EPYC).", "PBEsol relaxation in VASP, after a rough warm-up in PBEsol (113 atoms): 524 s on 16 vCPUs (AMD EPYC).", "PBEsol force constants and dipole derivatives by finite differences in VASP, after a rough warm-up in PBEsol (113 atoms): 3,188 s on 16 vCPUs (AMD EPYC).", "PBEsol Born charges by perturbation theory in VASP, after a rough warm-up in PBEsol (113 atoms): 4,030 s on 16 vCPUs (AMD EPYC).", "PBEsol forces in two fields along the normal in VASP, after a rough warm-up in PBEsol (113 atoms): 778 s on 16 vCPUs (AMD EPYC)."]}